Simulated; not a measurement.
{"formula": "CaMgSnF6", "space_group": "P312", "property": "elastic stiffness", "method": {"name": "r²SCAN, from the stresses under strains of about 1% with the atoms relaxed, at 0 K", "program": "dft", "known_error": "In our tests of r²SCAN on semiconductors and insulators without moments, the bulk modulus was typically 6% from the measured one (167 crystals), and the shear modulus 4%, mostly too high (57)."}, "notes": ["The constants are the independent ones, in Voigt's notation, with x along a and y in the plane of a and b.", "The first three moduli are a polycrystal's, as Hill's means of Reuss's and Voigt's bounds, and they give the sound speeds and the Debye temperature. The hydrostatic bulk modulus is a single crystal's, in the limit of zero pressure. The minimum conductivity is Cahill's estimate of what vibrations alone would carry in the same solid fully disordered, at high temperature, and isn't the crystal's.", "An elastically stable crystal can still have unstable vibrations.", "The values leave out spin–orbit coupling.", "The remaining notes are on the crystal's structure and ground state.", "The gap of a halide in r²SCAN is typically 25 to 35% too narrow, by our tests."], "values": {"bulk_modulus_GPa": 64.5, "shear_modulus_GPa": 19.7, "young_modulus_GPa": 53.7, "poisson_ratio": 0.36, "elastically_stable": true, "elastic_constants_GPa": {"C11": 107, "C12": 71.2, "C13": 52.3, "C33": 61.2, "C44": 29.5, "C15": -8.1}, "density_g_per_cm3": 3.65, "hydrostatic_bulk_modulus_GPa": 59.5, "bulk_modulus_bounds_GPa": [59.5, 69.5], "shear_modulus_bounds_GPa": [17.6, 21.9], "universal_anisotropy_index": 1.4, "bulk_over_shear_modulus": 3.27, "young_moduli_along_x_y_z_GPa": [45.7, 45.7, 30.4], "linear_compressibilities_along_x_y_z_per_TPa": [1.65, 1.65, 13.5], "longitudinal_sound_speed_km_per_s": 4.99, "transverse_sound_speed_km_per_s": 2.32, "mean_sound_speed_km_per_s": 2.62, "debye_temperature_K": 316, "minimum_lattice_thermal_conductivity_W_per_m_K": 0.88}, "structure": {"cell": {"a": 5.619, "c": 4.94}, "sites": [["Ca", "1a", 0, 0, 0], ["Mg", "1c", "1/3", "2/3", 0], ["Sn", "1f", "2/3", "1/3", 0.5], ["F", "6l", 0.0376, 0.3654, 0.2215]], "relaxed_in": "r²SCAN", "starting_structure": "a calculated one from the Alexandria database"}, "ground_state": {"method": "r²SCAN", "program": "dft", "energy_above_hull_meV_per_atom": 123, "magnetic_order": "none"}, "run_times": {"this_property": ["r²SCAN relaxation in a fixed cell for the elastic constants, 4 runs (9 atoms, 150 k-points): from 11 s to 13 s (both of those: 5 steps) on 16 vCPUs (AMD EPYC), summing to 47 s.", "r²SCAN relaxation in a fixed cell for the elastic constants (9 atoms, 150 k-points, 1 step): 10 s on 4 vCPUs (AMD EPYC).", "Together these used 13 vCPU-minutes."]}}